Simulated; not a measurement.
{"formula": "Sr2MgPd3Ga4", "space_group": "P-4m2", "property": "optical response and colour of a metal", "method": {"name": "r²SCAN", "program": "dft", "known_error": "In our tests on 21 metals, its reflectance near 633 nm missed the measured one by 4 percentage points in the median, but by 19 to 28 in copper, TiN and AuAl₂, and in an earlier test by 38 in VN."}, "notes": ["The spectrum is that of independent particles, without local fields or spin–orbit coupling. The free electrons' damping isn't calculated, but taken as 0.1 eV. The transitions between bands are smeared by 0.1 eV, and their lifetimes, which would smooth peaks and dips, are left out.", "A reflectance is a flat surface's at normal incidence, and the colour is that of its mirror reflection in daylight. They and ε are means over polarisations. The film is free-standing and has that mean ε, and the sunlight is AM1.5G. The sphere is far smaller than the wavelength, and a value for a range is a mean over photon energy.", "The lowest plasmon is taken as the first energy at which ε₁ rises through zero with an ε₂ under 2, or under 5 if that zero is sharp. The strongest peak of energy loss can lie far higher. Over 8 eV ε₁ often grazes zero, so the plasmon can be many eV wide, and another zero could have counted. Its energy hasn't been tested against measurement."], "values": {"unscreened_plasma_energy_of_free_electrons_eV": 5.0, "least_unscreened_plasma_energy_over_polarisations_eV": 4.01, "polarisation_of_plasmon_and_onset": "across c", "lowest_plasmon_eV": 12.26, "interband_onset_eV": null, "reflectance_percent": {"450 nm": 60, "550 nm": 70, "633 nm": 74, "650 nm": 74}, "permittivity_at_633_nm": {"ε1": -14, "ε2": 11}, "interband_ε2": {"0.5 eV": 81, "0.75 eV": 43, "1 eV": 33, "1.25 eV": 21, "1.5 eV": 19, "2 eV": 9.7, "3 eV": 4.3, "5 eV": 3.9}, "plasmonic_quality_−ε1/ε2_at_633_nm": 1.3, "colour_CIELAB": {"L*": 87, "a*": -1, "b*": 9, "C*": 9}, "sunlight_absorbed_by_an_opaque_piece_percent": 28, "daylight_through_a_10_nm_film_percent": 40, "width_of_hyperbolic_range_eV": 0.0, "absorption_of_a_small_sphere_in_water_um2_per_um3": {"400 to 700 nm": 35, "700 to 1350 nm": 4.0}, "mean_interband_ε2_from_800_to_2500_nm": 35}, "structure": {"cell": {"a": 4.372, "c": 10.835}, "sites": [["Sr", "2g", 0, 0.5, 0.2584], ["Mg", "1a", 0, 0, 0], ["Pd", "1b", 0.5, 0.5, 0], ["Pd", "2g", 0, 0.5, 0.6233], ["Ga", "1c", 0.5, 0.5, 0.5], ["Ga", "1d", 0, 0, 0.5], ["Ga", "2g", 0, 0.5, 0.8591]], "relaxed_in": "r²SCAN", "starting_structure": "a calculated one from the Alexandria database"}, "ground_state": {"method": "r²SCAN", "program": "dft", "energy_above_hull_meV_per_atom": 82, "magnetic_order": "none"}, "notes_on_the_results": {"notes": ["The free electrons' plasma energy is 5.00 eV (5.4 across c and 4.0 along c). The plasmon is given for light polarised across c, where the crystal conducts best. That polarisation's ε₁ first rises through zero at 5.99 eV, but with an ε₂ of 3.6 that is too damped to count as a plasmon. With such a loss a zero counts only if its width is under a fifth of its energy, and this one's width is more than that energy. The lowest zero that is sharp, or has little loss, is the plasmon at 12.26 eV.", "Up to 8 eV, the mean ε₂ of the transitions between bands has a local peak of 5.9 at 3.6 eV. For light polarised across c, the ε₂ of the transitions between bands is already over 1 at 0.3 eV, the lowest energy that is looked at, so no onset is given. A clear window, in which it stays under 1 just above the plasmon, is looked for only where the plasmon lies under 5 eV.", "At 633 nm, depending on the polarisation, it reflects 71% across c and 79% along c, a contrast of 8 points.", "Between 0.5 and 5 eV, a small sphere of it in water absorbs with its most prominent peak at 2.94 eV, where its cross-section for each volume is 72 μm² per μm³ and ε is −2.4 + 4.1i for the polarisation that absorbs most. By 5 eV that cross-section has risen further, to 91. The sphere's plasmon needs ε₁ near −3.5 and a small ε₂.", "From 5.99 eV to 7.09 eV, ε₁ is negative for one polarisation and positive for another. But to count as hyperbolic it has to be larger in size than ε₂ in both, and no such range is 0.05 eV wide. Within that stretch it comes nearest at 6.85 eV, where ε is 0.41 + 4.1i across c and −0.37 + 3.7i along c."]}, "run_times": {"this_property": ["r²SCAN single point with independent-particle optics (10 atoms, 294 k-points, 147-point k-mesh for the optics, 158 bands, k·p interpolation between the k-points): 2.0 min on 4 vCPUs (AMD EPYC)."]}}